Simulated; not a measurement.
{"formula": "LaCoIr2Ga4", "space_group": "R-3m", "property": "electric field gradients and quadrupole couplings", "method": {"name": "r²SCAN", "program": "dft", "known_error": "In our tests on 74 crystals, none a known magnet or with a U, 83 quadrupole couplings lay typically 10% from the measured ones, but small ones can be far off, and in four salts with nearly degenerate d orbitals Fe's Mössbauer splittings were mostly 1.6 to 3 times too large."}, "notes": ["Spin–orbit coupling is left out, which can move the gradients at and beside Ir. In our tests it moved some heavy elements' by next to nothing, and Bi's in Bi₂Se₃ by over half.", "The gradients are those of the magnetic state, whose order, uneven filling of the orbitals or slight distortion can give a site a gradient or an asymmetry that the structure's symmetry forbids.", "The remaining notes are on the crystal's structure and ground state.", "r²SCAN puts the magnetic metals Cr, Fe and Co too low in energy beside many of their compounds, so one that has been made can seem unstable, most of all where that element is among its competing phases.", "r²SCAN can give a metal moments that are too large, or that the real one lacks, and can choose the wrong order."], "caution": "Some of these results are doubtful; see the notes after them.", "values": {"sites": null}, "structure": {"cell": {"a": 4.208, "c": 26.586}, "sites": [["La", "3a", 0, 0, 0], ["Co", "3b", 0, 0, 0.5], ["Ir", "6c", 0, 0, 0.2306], ["Ga", "6c", 0, 0, 0.1341], ["Ga", "6c", 0, 0, 0.4067]], "relaxed_in": "r²SCAN", "starting_structure": "a calculated one from the Alexandria database"}, "ground_state": {"method": "r²SCAN", "program": "dft", "energy_above_hull_meV_per_atom": 89, "magnetic_order": "antiferromagnetic"}, "notes_on_the_results": {"notes": ["The gradients are for atoms at rest. Vzz is the tensor's principal value of largest size, in 10²¹ V/m², and η its asymmetry. C_Q is the size of eQVzz/h, for ¹⁹¹Ir, which has spin 3/2 and Q = +816 mb (Stone, IAEA, INDC(NDS)-0833, 2021). A site's number counts its element's sites in the structure's order. None is given as a value, since a gradient at Ir didn't settle.", "The gradient at Ir didn't settle, since its Vzz of about −0.98 changes by 0.27 on a coarser mesh of k-points.", "Vzz at other sites: La +2.01, Co −1.44, Ga1 +1.97, Ga2 +0.91.", "At another element's site that isn't called unsure, a coarser mesh of k-points may change the gradient by up to a quarter, or by 0.04 × 10²¹ V/m² where it is small.", "The remaining notes are on the crystal's structure and ground state.", "A non-collinear magnetic order, of which none was calculated, is likely to be lower."]}, "run_times": {"this_property": ["r²SCAN single point with electric field gradients (32 atoms, 192 k-points, spin-polarised, 800 eV cutoff): 7.8 min on 32 vCPUs (AMD EPYC).", "r²SCAN single point with electric field gradients (32 atoms, 96 k-points, spin-polarised, 800 eV cutoff): 7.3 min on 16 vCPUs (AMD EPYC).", "Together these used 6.1 vCPU-hours."]}}